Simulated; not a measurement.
{"material": "amorphous Si₉₄B₆ oxynitride with 35% N", "nominal_atomic_percent": {"B": 2.24, "N": 21.92, "O": 40.72, "Si": 35.12}, "how_its_cells_were_made": "The learned potential PET-MAD-S 1.6 cooled 6 melts of about 101 atoms (starting temperature 4200 to 4500 K) at 110 to 120 K/ps, with its pressure corrected to DFT's, to 45% of their starting temperature, and then to 300 K in a few ps. VASP, in r²SCAN+rVV10 without spin, then relaxed each glass's atoms and volume at 0 K. Springs kept the hot anions from pairing. So fast a quench leaves more disorder than a real glass has, and the composition may really crystallise or unmix.", "caution": "Some of these results are doubtful; see the notes after them.", "cell": "Number 3 of 6. One cell's values scatter about the glass's.", "atoms_in_the_cell": {"B": 3, "N": 23, "O": 42, "Si": 36}, "structure": {"method": "A learned potential's quench, last relaxed in r²SCAN+rVV10 by our DFT code.", "cubic_cell_side_angstrom": 11.556, "positions_angstrom": {"B": [[3.63, 5.97, 7.79], [8.95, 2.35, 2.08], [1.39, 3.17, 5.43]], "N": [[5.02, 8.22, 6.06], [3.77, 6.02, 2.1], [5.48, 4.31, 1.88], [6.89, 1.03, 4.69], [7.22, 6.34, 6.27], [3.14, 4.88, 8.63], [9.33, 1.88, 3.39], [2.87, 2.12, 1.91], [1.27, 2.58, 8.83], [3.67, 4.02, 4.08], [7.26, 11.42, 2.15], [9.27, 7.59, 8.2], [10.43, 1.38, 9.95], [1.9, 3.99, 6.41], [5.54, 1.95, 0.49], [10.16, 7.45, 2.56], [4.01, 2.34, 9.07], [4.18, 5.71, 6.46], [10.17, 11.24, 1.95], [1.33, 2.49, 4.33], [7.64, 9.17, 6.84], [5.86, 5.8, 4.28], [3.72, 3.99, 11.32]], "O": [[0.48, 5.18, 8.6], [2.24, 6.43, 4.11], [3.5, 7.27, 8.15], [7.21, 4.21, 11.49], [9.44, 2.46, 0.84], [11.06, 3.85, 10.73], [6.49, 9.79, 4.34], [7.4, 6.61, 10.05], [8.24, 0.23, 6.92], [8.55, 11.48, 11.29], [10.35, 3.34, 8.17], [3.55, 0.81, 6.93], [10.32, 10.2, 6.63], [9.44, 5.35, 9.59], [11.38, 6.64, 4.83], [8.86, 10.85, 4.25], [8.84, 5.64, 4.06], [1.58, 4.42, 2.44], [8.57, 9.23, 1.08], [5.69, 4.57, 9.38], [3.39, 9.78, 7.54], [9.66, 7.41, 11.13], [1.34, 11.23, 1.24], [5.34, 6.15, 11.39], [9.22, 7.81, 5.35], [2.22, 0.08, 8.97], [7.5, 3.67, 4.88], [0.36, 1.95, 0.7], [6.15, 1.63, 7.48], [11.11, 1.07, 7.2], [10.99, 10.62, 10.95], [0.89, 8.66, 3.7], [5.74, 10.93, 6.48], [4.51, 3.12, 6.44], [11.37, 8.96, 1.12], [11.22, 0.17, 4.63], [1.34, 10.94, 6.48], [2.73, 1.42, 11.15], [7.6, 2.85, 2.29], [9.22, 10.55, 8.93], [2.07, 8.04, 6.07], [1.2, 6.9, 1.72]], "Si": [[6.77, 0.63, 6.38], [10.67, 2.42, 11.33], [7.75, 2.33, 4.02], [9.73, 11.37, 10.19], [4.46, 5.21, 0.78], [9.86, 6.9, 4.21], [11.36, 11.35, 6.2], [1.66, 4.16, 8.15], [11.17, 1.99, 8.51], [5.54, 6.59, 5.82], [1.75, 1.23, 0.99], [0.23, 7.98, 2.39], [3.99, 2.43, 0.56], [6.52, 5.38, 10.55], [11.39, 10.66, 0.95], [3.58, 4.24, 5.79], [4.19, 3.98, 9.64], [9.98, 0.25, 3.58], [8.96, 6.9, 9.64], [2.52, 1.59, 9.46], [10.71, 4.51, 9.27], [2.37, 3.19, 3.21], [1.24, 7.47, 4.82], [8.39, 7.61, 6.8], [9.68, 8.11, 1.0], [4.57, 1.94, 7.5], [8.84, 10.32, 7.35], [7.29, 11.08, 3.74], [3.49, 8.32, 6.89], [6.45, 3.21, 1.03], [7.45, 5.33, 4.86], [2.61, 11.16, 7.44], [2.18, 5.92, 2.56], [8.48, 10.87, 1.25], [4.77, 5.05, 3.21], [6.22, 9.49, 5.93]]}}, "density": {"method": "The volume that VASP's r²SCAN+rVV10 gave after the learned potential's quench.", "known_error": "It was 4% from the measured density (root mean square) in 45 oxide glasses and dense films.", "caution": "Some of these results are doubtful; see the notes after them.", "g_per_cm3": 2.19, "notes_on_the_results": {"caution": ["In this cell, 10% of the volume lies over 2.2 Å from any atom, where another cell of this glass has 1%. Such holes can put the density, the conductivity and the dielectric constants far under a dense film's."]}}, "thermal_conductivity": {"method": "Calculated by the harmonic theory of Allen and Feldman, in r²SCAN+rVV10 without spin, by our plane-wave PAW DFT code. That relaxed the cell's atoms again at its volume, to 0.003 eV/Å, and found its force constants by perturbation theory, at 500 eV and Γ. They were interpolated to 4×4×4 wavevectors, with the long-ranged forces of the Born charges. A mode's diffusivity sums its couplings to the others by the heat flux, and we gave that sum's delta function a Gaussian's standard deviation of 1.6 meV, which is four spacings of the lower half of the modes. The modes have Bose–Einstein statistics, and the structure is frozen at every temperature. Anharmonicity, the long free paths of sound waves, any electrons' heat and a film's interfaces are left out.", "known_error": "It usually reads low, and it failed its check on films. For about 55 bulk oxide glasses at room temperature, it gave a median 0.8 of the measured value, and 0.65 to 1.1 for eight in ten. About a quarter of those were measured as diffusivities, which we multiplied by our own heat capacities. For 19 oxide and nitride films the median was 0.8 too, but that range was 0.5 to 1.6, and it predicted the changes between one laboratory's films no better than assuming none. In–Zn and In–Ga–Zn oxides read 0.45 to 0.75, and no oxide of Hf or Zr could be checked. Other temperatures are nearly unchecked, and the cold values can be much lower still, as Si₃N₄'s was at 100 K.", "at_300_k_w_per_m_k": 0.815, "along_x_y_and_z_at_300_k_w_per_m_k": [0.773, 0.78, 0.891], "by_temperature_w_per_m_k": {"100 K": 0.351, "150 K": 0.521, "200 K": 0.647, "250 K": 0.742, "300 K": 0.815, "400 K": 0.916, "500 K": 0.98, "600 K": 1.02}}, "dielectric_response": {"method": "Perturbation theory in r²SCAN+rVV10 by our DFT code, on a shifted 2×2×2 mesh, with the ions' part from the harmonic modes at Γ. One soft mode can dominate that part in a cell.", "known_error": "These weren't themselves checked against measurements. In 356 oxide cells both constants were a median 2% above those of a method in VASP, whose static constant erred by about 25% against measured oxides. That one was 1.6 to 1.8 times too high for five of nine films with much La or Zr, and only 0.4 to 0.6 of the four highest measured constants, those of Nb₂O₅, SrTa₂O₆, LaLuO₃ and a bismuth borate.", "electronic_dielectric_constant": 2.46, "static_dielectric_constant": 4.37, "mean_born_charges_e": {"B": 1.79, "N": -1.96, "O": -1.69, "Si": 3.07}}, "notes_on_the_results": {"caution": ["In this cell, as last relaxed in r²SCAN+rVV10 by our DFT code, boron has only two neighbours within 2 Å at 1 of 3 sites. The learned potential's fast quench often leaves such atoms, which a real glass needn't have. In r²SCAN+rVV10, cells with them typically have a harmonic mode at 1,800 to 2,100 cm⁻¹, which cells without them lack."]}, "run_times": ["r²SCAN+rVV10 relaxation, perturbation theory with a field and Allen–Feldman sums in our DFT code (104 atoms): 506 s on 16 vCPUs (AMD EPYC)."]}